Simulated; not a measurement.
{"formula": "Ba2Y2Zn8O13", "space_group": "Cm", "property": "elastic stiffness", "method": {"name": "r²SCAN, from the stresses under small strains with the atoms relaxed, at 0 K", "program": "dft", "known_error": "In our tests of r²SCAN on semiconductors and insulators without moments, the bulk modulus was typically 6% from the measured one (167 crystals), and the shear modulus 4%, mostly too high (57)."}, "notes": ["The remaining notes are on the crystal's structure and ground state.", "The gap of an oxide of Zn, Cd, In or tetravalent Sn in r²SCAN is often half the real one."], "caution": "Some of these results are doubtful; see the notes after them.", "structure": {"cell": {"a": 10.97, "b": 6.388, "c": 10.146, "beta": 90.23}, "sites": [["Ba", "2a", 0, 0, 0], ["Ba", "2a", 0.3312, 0, 0.4948], ["Y", "2a", 0.3061, 0, 0.1337], ["Y", "2a", 0.9953, 0, 0.6271], ["Zn", "2a", 0.5038, 0, 0.785], ["Zn", "2a", 0.6582, 0, 0.5516], ["Zn", "2a", 0.6858, 0, 0.065], ["Zn", "2a", 0.8381, 0, 0.3066], ["Zn", "4b", 0.0712, 0.2502, 0.3147], ["Zn", "4b", 0.2509, 0.2391, 0.8078], ["O", "2a", 0.1717, 0, 0.281], ["O", "2a", 0.1905, 0, 0.7101], ["O", "2a", 0.6616, 0, 0.2515], ["O", "2a", 0.674, 0, 0.7493], ["O", "2a", 0.8258, 0, 0.4964], ["O", "4b", 0.0486, 0.2704, 0.5032], ["O", "4b", 0.2091, 0.2314, -0.0024], ["O", "4b", 0.4174, 0.2591, 0.2154], ["O", "4b", 0.4294, 0.2631, 0.7912]], "relaxed_in": "r²SCAN", "starting_structure": "a calculated one from the Materials Project"}, "values": {"bulk_modulus_GPa": null, "shear_modulus_GPa": null, "young_modulus_GPa": null, "poisson_ratio": null, "elastically_stable": null, "elastic_constants_GPa": null, "density_g_per_cm3": 5.53}, "ground_state": {"method": "r²SCAN", "program": "dft", "energy_above_hull_meV_per_atom": 45, "magnetic_order": "none"}, "notes_on_the_results": {"notes": ["A strain of about 1% moves atoms by up to 0.29 Å, too far for the stresses to be taken as linear in it, so there are no reliable elastic constants. The crystal is very soft along that motion, or unstable. Atoms of the site O5, counting that element's sites in the structure's order, move furthest, one of them roughly along b, under the strain ε₅ = +1.5%, ε₆ = −1.5% (x along a and y in the plane of a and b).", "A linear fit to the stresses all the same gives, in GPa, C₁₁ = 156, C₁₂ = 86.9, C₁₃ = 78.4, C₂₂ = 198, C₂₃ = 81.1, C₃₃ = 154, C₄₄ = 23.2, C₅₅ = 32.3, C₆₆ = 22.5, C₁₅ = 3.4, C₂₅ = −1.1, C₃₅ = 4.3, C₄₆ = 8.6 (atoms relaxed under strains of about 1%, x along a and y in the plane of a and b). Hill's mean of those gives a bulk modulus of 110 GPa and a shear modulus of 30.4 GPa. These numbers may be far off, and don't count as results.", "The remaining notes are on the crystal's structure and ground state.", "The crystal's relaxation moved far from the starting structure."]}, "run_times": {"this_property": ["r²SCAN relaxation in a fixed cell for the elastic constants, 5 runs (25 atoms, 64 k-points): from 34 s (5 steps) to 78 s (7 steps) on 16 vCPUs, summing to 3.8 min.", "r²SCAN relaxation in a fixed cell for the elastic constants, 3 runs (25 atoms, 64 k-points): from 82 s (6 steps) to 2.9 min (7 steps) on 4 vCPUs, summing to 6.9 min.", "Together these used 89 vCPU-minutes."]}}